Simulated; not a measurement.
{"formula": "Ca2Pt", "space_group": "Fm-3m", "property": "plasma frequency and Fermi velocity", "method": {"name": "r²SCAN", "program": "The DFT code and BoltzTraP2 26.3.1", "known_error": "In our tests on 28 metals, its plasma frequencies missed the measured ones by 13% in the median and were mostly too high, most of all in the magnets Fe and FeSn, at 1.7 and 2.6 times the measured."}, "notes": ["BoltzTraP2 interpolated the bands from 560 irreducible k-points. The sums over the Fermi surface are at 300 K, without spin–orbit coupling. The plasma frequency is Drude's, unscreened. All electrons are taken to have one mean free path λ, which isn't calculated. Correlations that make electrons heavier are left out."], "structure": {"cell": {"a": 6.937}, "sites": [["Ca", "8c", 0.25, 0.25, 0.25], ["Pt", "4a", 0, 0, 0]], "relaxed_in": "r²SCAN", "starting_structure": "a calculated one from the Alexandria database"}, "values": {"plasma_frequency_eV": 2.65, "rms_fermi_velocity_1e5_m_per_s": 5.89, "resistivity_times_mean_free_path_1e-16_ohm_m2": 42.1}, "ground_state": {"method": "r²SCAN", "program": "dft", "energy_above_hull_meV_per_atom": 13, "magnetic_order": "none"}, "notes_on_the_results": {"notes": ["On their own k-mesh, these sums have 0.22 states per eV and atom at the Fermi level."]}, "run_times": {"this_property": ["r²SCAN single point with band energies, 7 runs (3 atoms, 8×8×8 k-mesh): from 5 s (bands at 45 k-points) to 11 s (bands at 560 k-points) on 4 vCPUs (AMD EPYC), summing to 53 s.", "BoltzTraP2, band interpolation and Boltzmann transport, 4 runs (3 atoms, 2 bands): from 4 s (45 irreducible k-points) to 7 s (560 irreducible k-points) on 4 vCPUs (AMD EPYC), summing to 20 s.", "Together these used 4.9 vCPU-minutes."]}}